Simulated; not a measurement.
{"formula": "Zn3BeTe4", "space_group": "P-43m", "property": "core-level shift in X-ray photoemission", "of": {"line": "Be 1s", "reference": "beryllium, in space group 194"}, "method": {"name": "r²SCAN without spin–orbit coupling, with a core electron taken out of one atom in a supercell of 32 atoms, and the valence electrons relaxed (ΔSCF). Our own script subtracts the reference crystal's result", "program": "VASP 6.6.1, with our DFT code and pydefect 0.10.1 for a charged supercell's images", "known_error": "In our tests on 31 lines of mostly covalent crystals with a gap and no oxygen or halogen, it missed the measured shifts by 0.3 eV on average, usually too high, and by about 0.9 in diamond, AlN and ZnS, while in ionic oxides most shifts were about 1 eV too high."}, "notes": ["The hole leaves the supercell charged. The screening part includes a correction of +0.29 eV for its periodic images, with the electrons' permittivity of 7.6 that our DFT code gives in r²SCAN.", "Counted from the valence band's top, as the known error's measurements of such crystals are too, a shift tells as much of that top as of the atom's charge. Counted from the Fermi level, as most spectra are, the line would lie higher by up to that top's real distance from the conduction band. The top is r²SCAN's, whose error differs between kinds of state, so a small shift between two crystals with unlike tops may be the functional's.", "If the valence band's top is mainly of the p states of Te, spin–orbit coupling would raise it, and the shift with it, by tenths of an eV.", "A positive shift is a higher binding energy than the reference's. The initial-state part is from the level's depth in the ground state, and the screening part is positive where the hole is screened less well than in the reference. Satellites, vibrations and surfaces are left out.", "The level's depth is from the crystal's own cell, and the screening part from two runs of the supercell with the same settings, with the hole and without. There the hole's atom is a species of its own, and the others may have softer PAW files.", "The reference was calculated at its measured structure.", "The remaining notes are on the crystal's structure and ground state.", "The gap in r²SCAN+rVV10 is typically 20 to 30% too narrow, by our tests.", "With spin–orbit coupling a gap in r²SCAN+rVV10 is usually too narrow, so it needn't be nearer the real one than the gap without."], "values": {"binding_energy_from_the_valence_band_top_eV": 112.57, "binding_energy_shift_eV": 0.77, "initial_state_part_eV": 0.67, "screening_part_eV": 0.1, "counted_from": "the valence band's top", "reference_counted_from": "the Fermi level"}, "structure": {"cell": {"a": 5.972}, "sites": [["Zn", "3c", 0, 0.5, 0.5], ["Be", "1a", 0, 0, 0], ["Te", "4e", 0.2393, 0.2393, 0.2393]], "relaxed_in": "r²SCAN+rVV10", "starting_structure": "a calculated one, made by putting other elements into a structure from the Materials Project or the Crystallography Open Database and relaxing it with the learned potential PET-OMat"}, "ground_state": {"method": "r²SCAN+rVV10", "program": "our DFT code", "energy_above_hull_meV_per_atom": 12, "magnetic_order": "none"}, "run_times": {"this_property": ["Our DFT code, r²SCAN DFPT permittivity and Born charges with their ground state (8 atoms, 5×5×5 k-mesh, further k-points of its own for the field's response): 41 s on 4 vCPUs (Intel Xeon 6975P-C).", "pydefect, image-charge correction: 3 s on 4 vCPUs (AMD EPYC).", "Its runs, timed or not, include those on its reference."]}}